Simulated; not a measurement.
{"subject": "A step of wet etching: the Si–N bond of Si(NHSiH₃)₃–NH₂, attacked in water by NH₂OH, by its O, with 3 further water molecules", "context": "The cluster is a free molecule that stands for one site of silicon nitride, with no lattice to hold it. The etchant is met in hydroxylamine strippers. Clusters and etchants are crossed systematically, so this needn't be a workable etch, and one step's rate isn't a film's etch rate.", "cluster_smiles": "[SiH3]N[Si:1](N[SiH3])(N[SiH3])[NH2:2]", "etchant_smiles": "[OH:3]N", "numbered_atoms": "1 is the centre, 2 leaves it, and 3 or an atom like it attacks. Protons on N, O, S and halogens are free to move, so the names are of the starting forms.", "total_charge": 0, "method": {"search": "A learned potential (OrbMol-v2), with a correction for the solvent that we fitted to DFT, searched at random for the complexes, intermediates and saddles, with protons passing directly or by way of the other molecules. It kept only paths on which the named etchant breaks the named bond, though a water may bind the centre too, and which leave the cluster's other bonds whole. So an attack by another of the molecules, on another bond or on a capping group may be faster. Most of that search ran on a quicker network that we taught to copy the potential, which then refined the lowest. All structures are closed shells, so no path by way of radicals, or of the solid's own electrons and holes, was searched.", "structures_and_vibrations": "B3LYP-D4 in PySCF, in a C-PCM continuum of water with SMD's radii (but at least 2 Å for metals), then converged the lowest candidates, followed each saddle downhill to both its ends by relaxations in short steps, and gave the vibrations, by differences of its forces. Its basis is def2-SVP on H to F, and def2-TZVP on heavier atoms without the main groups' f functions, with diffuse functions on N, chalcogens and halogens. Every structure, vibration and energy here is from DFT or beyond. ", "energies": "Final energies are single points by PySCF, in the def2-TZVPD basis with density fitting, in SMD's continuum of water at 25 °C, with SMD18's radii for Br and I and at least 2 Å for each metal. Elements past Kr have def2's scalar-relativistic core potentials, and there is no other relativity, no spin–orbit coupling and no counterpoise correction. The second continuum is C-PCM, with 1.2 times the van der Waals radii (1.32 Å for H, and at least 2.4 Å for metals) and no surface tensions. The values in a vacuum are on the same structures. There most ions with two or more negative charges don't bind their last electrons, which only the basis holds in. CCSD(T) is a composite estimate of its basis limit in a vacuum, with ωB97M-V's solvation energy added: Hartree–Fock in quadruple zeta, MP2's correlation extrapolated from triple and quadruple zeta (both by PySCF), and Psi4's DLPNO-CCSD(T) less its local MP2 in triple zeta, with its normal cut-offs, but for a tight one on pairs and looser ones on triples. The bases are jun-cc-pV(n+d)Z for H, B to F and Al to Cl, cc-pwCVnZ for the d block, and aug-cc-pwCVnZ less its highest diffuse shell for the heavier p block, with core potentials from Cu on. The d block's outer cores and the heavier p block's d shells are correlated, and other cores are frozen. On 14 small reactions of ours, the local approximation was 0.014 eV (0.6% of their mean size) from canonical CCSD(T) on average, and at most 0.04 eV (3%), and bound every complex a little too weakly.", "charges_and_bond_orders": "Charges, Wiberg's bond orders (both in intrinsic atomic orbitals) and frontier levels are ωB97M-V's in SMD. Atoms are numbered by their lines in that point's own structure, and angles are in degrees.", "free_energies": "A free energy adds to each method's energy the zero-point and thermal terms of a rigid rotor and harmonic oscillator, with Grimme's free-rotor entropy for soft modes, at 1 mol/L. Each state is the lowest arrangement that was found for it, with no symmetry number or entropy of conformers, so values are for one bond. Changes of conformer and of hydrogen bonds, the moves of protons away from an intermediate's centre or within the reactants' and products' complexes, and a metal's uptake of water are all taken to be fast.", "barriers_and_rates": "The barrier is the largest rise in free energy along the path, from the separate reactants, their complex, or any intermediate that is reached before that rise's top. B3LYP-D4, with estimated thermal terms, judges which minima off the path are so reached. But where such a minimum seemed deep enough to raise the barrier, and its way in lay within about 30 kJ/mol of that top, ωB97M-V at 25 °C settles it for all methods. Every method's barrier is along the path that is lowest by ωB97M-V, which needn't be its own lowest. Rates are Eyring's, with no tunnelling or recrossing. The continuum is that of pure water at 25 °C at every temperature, which is a rough stand-in for a hot or concentrated bath, and its own entropy is counted in the energy. Bringing molecules together costs a gas's entropy here, so a barrier from the separate reactants probably grows too fast with temperature, by roughly 15 kJ/mol in 100 K, and these rates give no reliable activation energy."}, "known_errors": "These calculations missed their check against measurements, in every method. On 31 measured rates of molecules in water, ωB97M-V's barriers are 13 kJ/mol (17%) off on average, which is over a hundredfold in rate. It orders 49 of 53 clearly different pairs of molecules' rates rightly, but its differences are about as far off as the measured ones are large. Against 19 etch rates of Si, Ge and their compounds, each taken as one site's barrier, it's 27 kJ/mol (30%) off, and orders only 16 of 21 clear pairs rightly, so it doesn't predict selectivities. Its 22 activation energies are 30 kJ/mol (51%) too low on average. No molecule tested an oxidation, fluoride's attack on Si, or any bond of Si or Ge but Si–O, and nothing tested HfO₂, ZrO₂, a low-k film or any III–V compound but AlN. For Si–N bonds, ωB97M-V's barriers are 38 kJ/mol (40%) too low on average against six etch rates of silicon nitride, and they wrongly make it faster than silica in dilute HF. In our own tests, three new searches in place of the one, with an earlier and less thorough way of following them up, moved 102 barriers by 4 kJ/mol (6%) on average, 13 of them by over 10, and by at most 26. Converging and vibrating the structures again in a triple-zeta basis on every atom moved 21 smaller cases' barriers by 1.2 kJ/mol (1.4%) on average, and by at most 4. The forces leave out the grid's response. Adding it, on a finer grid, moved 34 structures' free energies by 0.3 kJ/mol on average (0.4% of a typical barrier), and by at most 3.", "separate_reactants": {"about": "The zero of every level is the cluster alone at 1 mol/L, and the etchant together with its waters at 1 mol/L, each in the continuum.", "cluster": {"centre": "Si2", "centre's_charge": 1.76, "centre's_neighbours": [{"atoms": "Si2–N1", "group": "NH₂, which leaves", "length_ang": 1.716, "bond_order": 0.82, "charge": -1.05, "hydrogen_bonds_accepted": 0}, {"atoms": "Si2–N3", "group": "NH(Si)", "length_ang": 1.729, "bond_order": 0.73, "charge": -1.2, "hydrogen_bonds_accepted": 0, "angle_from_the_leaving_atom": 116}, {"atoms": "Si2–N5", "group": "NH(Si)", "length_ang": 1.72, "bond_order": 0.76, "charge": -1.19, "hydrogen_bonds_accepted": 0, "angle_from_the_leaving_atom": 109}, {"atoms": "Si2–N7", "group": "NH(Si)", "length_ang": 1.724, "bond_order": 0.75, "charge": -1.2, "hydrogen_bonds_accepted": 0, "angle_from_the_leaving_atom": 110}], "highest_filled_eV": -9.426, "lowest_empty_eV": 0.859}, "etchant_with_its_waters": {"molecules": "H₃NO + 3 H₂O", "highest_filled_eV": -10.059}}, "mechanism": "associative: the centre takes a new group, and the bond breaks afterwards", "lowest_path_found": [{"point": "the reactants' complex", "molecules": "Si₄H₁₄N₄ + H₃NO + 3 H₂O", "free_energy_at_25_C_kJ_per_mol": {"ωB97M-V": 20.3, "PBE0-D3(BJ)": 14.0, "r²SCAN-D4": 13.1, "LC-ωPBE-D3(BJ)": 20.4, "ωB97M-V in C-PCM": 29.4}, "energy_without_thermal_terms_by_ωB97M-V_kJ_per_mol": -44.5, "centre": "Si3", "centre's_charge": 1.74, "centre's_neighbours": [{"atoms": "Si3–N8", "group": "NH₂, which leaves", "length_ang": 1.732, "bond_order": 0.78, "charge": -1.01, "hydrogen_bonds_accepted": 1}, {"atoms": "Si3–N2", "group": "NH(Si)", "length_ang": 1.725, "bond_order": 0.76, "charge": -1.19, "hydrogen_bonds_accepted": 0, "angle_from_the_leaving_atom": 118}, {"atoms": "Si3–N4", "group": "NH(Si)", "length_ang": 1.738, "bond_order": 0.73, "charge": -1.18, "hydrogen_bonds_accepted": 1, "angle_from_the_leaving_atom": 106}, {"atoms": "Si3–N6", "group": "NH(Si)", "length_ang": 1.711, "bond_order": 0.8, "charge": -1.19, "hydrogen_bonds_accepted": 0, "angle_from_the_leaving_atom": 107}], "imaginary_modes_counted_as_real_per_cm": ["3i"]}, {"point": "saddle 1", "what": "Between the two ends of its descents, Si3–O9 forms.", "unstable_mode_per_cm": "87i", "that_mode_mostly_changes": ["Si3–O9"], "free_energy_at_25_C_kJ_per_mol": {"ωB97M-V": 72.1, "PBE0-D3(BJ)": 67.4, "r²SCAN-D4": 60.6, "LC-ωPBE-D3(BJ)": 69.1, "ωB97M-V in C-PCM": 87.0}, "energy_without_thermal_terms_by_ωB97M-V_kJ_per_mol": 6.7, "centre": "Si3", "centre's_charge": 1.74, "centre's_neighbours": [{"atoms": "Si3–N8", "group": "NH₃, which leaves", "length_ang": 1.832, "bond_order": 0.57, "charge": -0.8, "hydrogen_bonds_accepted": 0}, {"atoms": "Si3–N2", "group": "NH(Si)", "length_ang": 1.708, "bond_order": 0.81, "charge": -1.17, "hydrogen_bonds_accepted": 0, "angle_from_the_leaving_atom": 110}, {"atoms": "Si3–N4", "group": "NH(Si)", "length_ang": 1.74, "bond_order": 0.74, "charge": -1.18, "hydrogen_bonds_accepted": 0, "angle_from_the_leaving_atom": 99}, {"atoms": "Si3–N6", "group": "NH(Si)", "length_ang": 1.705, "bond_order": 0.81, "charge": -1.17, "hydrogen_bonds_accepted": 0, "angle_from_the_leaving_atom": 114}, {"atoms": "Si3–O9", "group": "O(N)", "length_ang": 2.586, "bond_order": 0.13, "charge": -0.65, "hydrogen_bonds_accepted": 2, "angle_from_the_leaving_atom": 73}]}, {"point": "intermediate 1", "what": "an adduct", "molecules": "Si₄H₁₇N₅O + 3 H₂O", "free_energy_at_25_C_kJ_per_mol": {"ωB97M-V": 14.7, "PBE0-D3(BJ)": 15.0, "r²SCAN-D4": 9.4, "LC-ωPBE-D3(BJ)": 13.6, "ωB97M-V in C-PCM": 32.1}, "energy_without_thermal_terms_by_ωB97M-V_kJ_per_mol": -70.1, "centre": "Si3", "centre's_charge": 1.69, "centre's_neighbours": [{"atoms": "Si3–N8", "group": "NH₃, which leaves", "length_ang": 2.036, "bond_order": 0.4, "charge": -0.76, "hydrogen_bonds_accepted": 0}, {"atoms": "Si3–N2", "group": "NH(Si)", "length_ang": 1.734, "bond_order": 0.77, "charge": -1.17, "hydrogen_bonds_accepted": 0, "angle_from_the_leaving_atom": 89}, {"atoms": "Si3–N4", "group": "NH(Si)", "length_ang": 1.768, "bond_order": 0.69, "charge": -1.16, "hydrogen_bonds_accepted": 1, "angle_from_the_leaving_atom": 89}, {"atoms": "Si3–N6", "group": "NH(Si)", "length_ang": 1.751, "bond_order": 0.75, "charge": -1.15, "hydrogen_bonds_accepted": 1, "angle_from_the_leaving_atom": 88}, {"atoms": "Si3–O9", "group": "O(N)", "length_ang": 1.791, "bond_order": 0.51, "charge": -0.62, "hydrogen_bonds_accepted": 0, "angle_from_the_leaving_atom": 173}]}, {"point": "saddle 2", "what": "Between the two ends of its descents, Si3–N8 breaks.", "unstable_mode_per_cm": "127i", "that_mode_mostly_changes": ["Si3–N8"], "free_energy_at_25_C_kJ_per_mol": {"ωB97M-V": 16.5, "PBE0-D3(BJ)": 22.1, "r²SCAN-D4": 16.1, "LC-ωPBE-D3(BJ)": 20.4, "ωB97M-V in C-PCM": 29.0}, "energy_without_thermal_terms_by_ωB97M-V_kJ_per_mol": -45.7, "centre": "Si3", "centre's_charge": 1.74, "centre's_neighbours": [{"atoms": "Si3–N8", "group": "NH₃, which leaves", "length_ang": 2.545, "bond_order": 0.17, "charge": -0.82, "hydrogen_bonds_accepted": 0}, {"atoms": "Si3–N2", "group": "NH(Si)", "length_ang": 1.735, "bond_order": 0.77, "charge": -1.15, "hydrogen_bonds_accepted": 1, "angle_from_the_leaving_atom": 81}, {"atoms": "Si3–N4", "group": "NH(Si)", "length_ang": 1.717, "bond_order": 0.79, "charge": -1.17, "hydrogen_bonds_accepted": 0, "angle_from_the_leaving_atom": 81}, {"atoms": "Si3–N6", "group": "NH(Si)", "length_ang": 1.716, "bond_order": 0.76, "charge": -1.18, "hydrogen_bonds_accepted": 0, "angle_from_the_leaving_atom": 83}, {"atoms": "Si3–O9", "group": "O(N)", "length_ang": 1.728, "bond_order": 0.58, "charge": -0.64, "hydrogen_bonds_accepted": 0, "angle_from_the_leaving_atom": 171}]}, {"point": "the products' complex", "molecules": "Si₄H₁₄N₄O + NH₃ + 3 H₂O", "free_energy_at_25_C_kJ_per_mol": {"ωB97M-V": -18.5, "PBE0-D3(BJ)": -16.9, "r²SCAN-D4": -21.3, "LC-ωPBE-D3(BJ)": -16.0, "ωB97M-V in C-PCM": -8.3}, "energy_without_thermal_terms_by_ωB97M-V_kJ_per_mol": -72.3, "centre": "Si3", "centre's_charge": 1.78, "centre's_neighbours": [{"atoms": "Si3–N8", "group": "NH₃, which leaves", "length_ang": 3.845, "bond_order": 0, "charge": -0.83, "hydrogen_bonds_accepted": 1}, {"atoms": "Si3–N2", "group": "NH(Si)", "length_ang": 1.711, "bond_order": 0.77, "charge": -1.19, "hydrogen_bonds_accepted": 0}, {"atoms": "Si3–N4", "group": "NH(Si)", "length_ang": 1.702, "bond_order": 0.8, "charge": -1.19, "hydrogen_bonds_accepted": 0}, {"atoms": "Si3–N6", "group": "NH(Si)", "length_ang": 1.709, "bond_order": 0.79, "charge": -1.19, "hydrogen_bonds_accepted": 0}, {"atoms": "Si3–O9", "group": "O(N)", "length_ang": 1.681, "bond_order": 0.66, "charge": -0.61, "hydrogen_bonds_accepted": 1}]}], "barrier": {"at_25_C_kJ_per_mol": {"ωB97M-V": 72.1, "PBE0-D3(BJ)": 67.4, "r²SCAN-D4": 60.6, "LC-ωPBE-D3(BJ)": 69.1, "ωB97M-V in C-PCM": 87.0}, "range_over_the_methods_kJ_per_mol": 26.4, "that_range_as_percent_of_ωB97M-V's_barrier": 37, "by_ωB97M-V_it_runs": "from the separate reactants to saddle 1", "its_parts_by_ωB97M-V_kJ_per_mol": {"energy_in_a_vacuum": 29.9, "the_continuum": -23.3, "zero_point_energy": 8.6, "thermal_enthalpy": -2.1, "minus_T_times_entropy": 58.9}, "the_same_rise_by_the_structures'_B3LYP-D4_kJ_per_mol": 73.7}, "rates": [{"celsius": 25, "barrier_by_ωB97M-V_kJ_per_mol": 72.1, "log10_of_the_rate_per_second_with_1_mol_per_L_of_etchant": {"ωB97M-V": 0.2, "PBE0-D3(BJ)": 1.0, "r²SCAN-D4": 2.2, "LC-ωPBE-D3(BJ)": 0.7, "ωB97M-V in C-PCM": -2.4}, "log10_of_the_dilute_rate_constant_from_the_separate_reactants_by_ωB97M-V_L_per_mol_s": 0.2}, {"celsius": 80, "barrier_by_ωB97M-V_kJ_per_mol": 83.4, "log10_of_the_rate_per_second_with_1_mol_per_L_of_etchant": {"ωB97M-V": 0.5, "PBE0-D3(BJ)": 1.2, "r²SCAN-D4": 2.2, "LC-ωPBE-D3(BJ)": 1.0, "ωB97M-V in C-PCM": -1.7}}], "net_reaction": {"about": "That bond's reaction with the neutral reagent, between separate molecules in the continuum with no explicit water, each at 1 mol/L but for water, which is pure. Against eight measured equilibria, ωB97M-V's net reactions are 28 kJ/mol (109%) too favourable for the four in which HF replaces a borate's OH, and 6 (47%) off on average for the rest.", "smiles": "NO + N[Si](N[SiH3])(N[SiH3])N[SiH3] >> N + NO[Si](N[SiH3])(N[SiH3])N[SiH3]", "free_energy_at_25_C_kJ_per_mol": {"ωB97M-V": -39.7, "PBE0-D3(BJ)": -35.3, "r²SCAN-D4": -42.2, "LC-ωPBE-D3(BJ)": -35.3, "CCSD(T)": -40.2, "ωB97M-V in C-PCM": -41.5}, "energy_without_thermal_terms_by_ωB97M-V_kJ_per_mol": -43.1}, "other_saddles_or_held_points": {"about": "These are the structures' own B3LYP-D4 energies, with no thermal terms, above the reactants' complex. None is on the paths above.", "list": [{"between": ["intermediate 1", "a side reaction's product"], "is_a_saddle": true, "energy_kJ_per_mol": 51.3, "changing_bonds_ang": ["Si–O 2.01", "Si–O 2.63", "N–H 1.25", "O–H 1.27"]}, {"between": ["intermediate 1", "an adduct"], "is_a_saddle": true, "energy_kJ_per_mol": 56.9, "changing_bonds_ang": ["N–H 1.26", "O–H 1.56", "O–H 1.26", "O–H 1.02"]}, {"between": ["an adduct", "a side reaction's product"], "is_a_saddle": true, "energy_kJ_per_mol": 60.3, "changing_bonds_ang": ["Si–O 1.98", "N–H 1.28", "Si–O 2.59", "N–H 1.30"]}]}, "starts_in_the_search": 10431, "series": ["Si–NH₂, with NH₂ or NHSiH₃ on the centre, in which what changes is the number of NHSiH₃ groups on the centre", "Si(NHSiH₃)₃–NH₂ with each etchant"], "structures_ang": {"the separate cluster": ["N -1.683 1.967 0.838", "Si -0.598 0.756 0.290", "N 0.693 1.296 -0.725", "Si 1.184 0.576 -2.216", "N 0.126 0.011 1.661", "Si 1.791 -0.418 1.836", "N -1.451 -0.433 -0.621", "Si -1.485 -2.130 -0.303", "H -1.323 2.717 1.427", "H -2.371 2.342 0.186", "H 1.184 2.150 -0.459", "H 2.419 1.266 -2.667", "H 1.474 -0.873 -2.068", "H 0.166 0.707 -3.294", "H -0.473 -0.176 2.466", "H 2.691 0.764 1.925", "H 2.274 -1.250 0.705", "H 1.926 -1.196 3.094", "H -2.026 -0.116 -1.403", "H -2.265 -2.776 -1.390", "H -2.129 -2.464 0.996", "H -0.123 -2.722 -0.276"], "the reactants' complex": ["Si 3.683 -0.156 -1.779", "N 2.254 0.812 -1.677", "Si 0.958 0.645 -0.552", "N 1.162 -0.925 0.164", "Si 1.917 -1.410 1.652", "N -0.482 0.847 -1.454", "Si -0.713 0.509 -3.132", "N 0.874 1.763 0.769", "O -3.199 1.295 0.075", "N -3.567 -0.070 -0.135", "O -1.668 -1.871 0.784", "O -1.558 1.431 2.185", "O -1.720 -1.083 3.383", "H 4.423 -0.212 -0.490", "H 3.380 -1.560 -2.162", "H 4.567 0.442 -2.810", "H 2.243 1.638 -2.277", "H 1.127 -1.678 -0.530", "H 0.992 -2.189 2.513", "H 3.105 -2.260 1.383", "H 2.338 -0.194 2.386", "H -1.330 1.096 -0.936", "H -0.174 -0.824 -3.508", "H -2.173 0.531 -3.401", "H -0.058 1.509 -4.018", "H 0.727 2.736 0.495", "H 1.634 1.741 1.449", "H -2.607 1.295 0.880", "H -3.655 -0.166 -1.151", "H -4.517 -0.179 0.237", "H -0.802 -1.501 0.517", "H -2.348 -1.224 0.435", "H -0.670 1.495 1.743", "H -1.553 0.578 2.677", "H -0.904 -1.382 3.812", "H -1.687 -1.479 2.473"], "saddle 1": ["Si 1.462 2.679 1.656", "N 0.427 1.333 1.329", "Si 0.505 0.261 0.001", "N 2.128 0.375 -0.614", "Si 3.652 -0.014 0.109", "N 0.230 -1.403 0.252", "Si 1.075 -2.731 -0.464", "N -0.405 0.958 -1.428", "O -2.015 0.138 0.571", "N -2.591 1.362 0.122", "O -2.329 -0.261 3.118", "O -2.855 -1.731 -0.999", "O -1.348 -1.141 -3.165", "H 1.645 3.551 0.466", "H 0.830 3.470 2.741", "H 2.816 2.264 2.103", "H -0.419 1.277 1.894", "H 2.212 0.740 -1.564", "H 4.538 1.177 0.196", "H 4.388 -1.040 -0.674", "H 3.397 -0.530 1.474", "H -0.641 -1.646 0.722", "H 0.314 -3.963 -0.137", "H 2.457 -2.877 0.059", "H 1.178 -2.610 -1.942", "H -0.650 0.233 -2.136", "H 0.105 1.705 -1.910", "H -1.321 1.362 -1.066", "H -3.585 1.196 -0.070", "H -2.568 2.026 0.904", "H -2.208 -0.106 2.120", "H -1.439 -0.181 3.490", "H -2.550 -0.987 -0.365", "H -3.809 -1.608 -1.111", "H -1.936 -1.434 -2.418", "H -0.691 -1.846 -3.262"], "intermediate 1": ["Si -0.657 1.793 2.894", "N -1.446 1.190 1.478", "Si -0.653 0.134 0.355", "N 0.282 0.895 -0.939", "Si 0.231 2.610 -1.216", "N -0.826 -1.608 0.343", "Si -0.150 -2.589 1.612", "N -2.302 0.239 -0.834", "O 0.668 0.002 1.557", "N 2.042 0.057 1.202", "O 3.034 -1.369 -1.056", "O -0.200 -0.299 -3.475", "O 0.645 -2.539 -2.034", "H -0.446 0.807 3.985", "H 0.624 2.500 2.640", "H -1.592 2.818 3.452", "H -2.405 1.494 1.330", "H 1.251 0.565 -0.920", "H 0.763 3.424 -0.092", "H -1.179 3.012 -1.448", "H 1.034 2.921 -2.426", "H -1.664 -2.010 -0.079", "H -0.528 -2.176 2.987", "H -0.713 -3.953 1.402", "H 1.324 -2.712 1.534", "H -3.141 -0.119 -0.367", "H -0.044 0.176 -2.617", "H -2.522 1.195 -1.129", "H 2.520 -0.465 1.942", "H 2.679 -0.863 -0.282", "H 2.333 1.033 1.334", "H 2.244 -1.813 -1.434", "H -2.190 -0.306 -1.694", "H 0.447 0.078 -4.090", "H 0.159 -2.265 -1.224", "H 0.380 -1.855 -2.689"], "saddle 2": ["Si 1.345 -1.634 -2.326", "N 0.088 -1.541 -1.121", "Si 0.318 -0.678 0.367", "N 1.108 -1.334 1.743", "Si 2.664 -0.839 2.316", "N -0.866 0.505 0.746", "Si -1.172 1.177 2.299", "N -1.492 -2.304 1.110", "O 1.716 0.208 -0.129", "N 1.568 1.510 -0.692", "O -2.088 -0.146 -2.469", "O -2.115 3.991 -0.645", "O -0.668 2.259 -2.190", "H 2.646 -2.123 -1.803", "H 1.563 -0.329 -2.989", "H 0.873 -2.604 -3.348", "H -0.507 -2.367 -1.081", "H 0.661 -2.091 2.253", "H 2.753 0.620 2.573", "H 3.791 -1.215 1.423", "H 2.873 -1.543 3.611", "H -1.396 0.902 -0.029", "H -2.159 2.276 2.129", "H 0.053 1.733 2.932", "H -1.734 0.185 3.255", "H -1.315 -3.312 1.098", "H 0.115 1.947 -1.656", "H -2.313 -2.142 0.522", "H 2.397 1.624 -1.283", "H -2.125 -0.481 -3.377", "H 1.693 2.168 0.085", "H -1.365 -0.661 -2.039", "H -1.775 -2.068 2.063", "H -1.598 3.330 -1.173", "H -1.198 1.447 -2.354", "H -2.340 3.533 0.178"], "the products' complex": ["Si 1.586 1.883 1.324", "N 1.076 0.264 0.975", "Si 0.302 -0.249 -0.462", "N -0.284 1.099 -1.320", "Si 0.304 1.716 -2.823", "N 1.404 -1.165 -1.393", "Si 3.122 -1.247 -1.192", "N -1.960 0.899 2.427", "O -1.071 -1.164 -0.142", "N -0.898 -2.272 0.754", "O -2.858 2.029 0.048", "O 1.484 -2.647 2.250", "O -3.605 -0.524 -1.016", "H 2.422 1.830 2.549", "H 0.437 2.792 1.571", "H 2.385 2.467 0.218", "H 1.385 -0.458 1.631", "H -1.112 1.565 -0.924", "H 0.006 0.821 -3.974", "H -0.353 3.023 -3.065", "H 1.776 1.908 -2.789", "H 1.019 -1.726 -2.155", "H 3.523 -2.048 -0.004", "H 3.691 -1.893 -2.401", "H 3.709 0.106 -1.032", "H -2.557 0.120 2.712", "H -3.633 -0.603 -1.981", "H -1.031 0.511 2.248", "H -1.637 -2.155 1.454", "H -3.237 1.246 -0.402", "H -1.157 -3.098 0.206", "H -2.547 1.662 0.926", "H -1.875 1.516 3.237", "H 2.206 -2.830 1.629", "H -2.701 -0.819 -0.764", "H 0.678 -2.556 1.680"]}, "run_times": ["search by a learned potential (OrbMol-v2) plus a model of solvation (36 atoms): 866 s on 32 vCPUs (Intel Xeon).", "convergence of saddles, with the descents to their ends, by B3LYP-D4 in C-PCM water, in PySCF, 6 runs (36 atoms): 372 to 2,334 s each on 16 vCPUs (AMD EPYC, Intel Xeon).", "relaxation of the lowest candidates by B3LYP-D4 in C-PCM water, in PySCF, 3 runs (36 atoms): 492 to 1,296 s each on 16 vCPUs (AMD EPYC).", "vibrations by B3LYP-D4 in C-PCM water, in PySCF, 5 runs (36 atoms): 1,220 to 1,736 s each on 32 vCPUs (AMD EPYC, Intel Xeon).", "search by a learned potential (OrbMol-v2) plus a model of solvation, 3 runs (14 to 23 atoms): 181 to 445 s each on 16 vCPUs (AMD EPYC, Intel Xeon).", "relaxation of the lowest candidates by B3LYP-D4 in C-PCM water, in PySCF, 2 runs (22 to 23 atoms): 299 to 413 s each on 8 vCPUs (AMD EPYC).", "vibrations by B3LYP-D4 in C-PCM water, in PySCF, 2 runs (22 to 23 atoms): 444 to 577 s each on 16 vCPUs (AMD EPYC).", "relaxation of the lowest candidates by B3LYP-D4 in C-PCM water, in PySCF, 3 runs (4 to 14 atoms): 19 to 138 s each on 4 vCPUs (AMD EPYC, Intel Xeon).", "vibrations by B3LYP-D4 in C-PCM water, in PySCF, 3 runs (4 to 14 atoms): 12 to 194 s each on 4 vCPUs (AMD EPYC, Intel Xeon).", "search by a learned potential (OrbMol-v2) plus a model of solvation, 2 runs (4 to 5 atoms): 14 to 72 s each on 4 vCPUs (AMD EPYC).", "def2-TZVPD single points in PySCF, in four functionals in SMD water, and in ωB97M-V also in C-PCM and a vacuum, 5 runs (36 atoms): 772 to 1,647 s each on 8 vCPUs (AMD EPYC).", "def2-TZVPD single points in PySCF, in four functionals in SMD water, and in ωB97M-V also in C-PCM and a vacuum, 5 runs (4 to 23 atoms): 14 to 749 s each on 4 vCPUs (AMD EPYC, Intel Xeon)."]}